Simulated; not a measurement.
{"formula": "Sr6Sn2Ge", "space_group": "P-62m", "property": "Bader charges", "method": {"name": "r²SCAN, with Bader's analysis of the density", "program": "our DFT code", "known_error": "In our tests on over 100 crystals, our DFT code's and VASP's mean charges of an element differed by 0.01 e in the median, and by about 0.3 e at most, in perchlorates, where our DFT code's match a calculation with all the electrons."}, "notes": ["Sites are numbered by element in the order of the structure's list, and are given only where an element's atoms differ by 0.05 e or more.", "A Bader charge is not an oxidation state: in a salt it's usually smaller, and in an alloy it also counts how the atoms share the space.", "Our own script averages the atoms' charges, and gives any maximum of the density on a bond between two like atoms of a non-metal or metalloid to those atoms.", "Electrons between the atoms, as in an electride, count as an atom's unless the density has a maximum there.", "The values leave out spin–orbit coupling."], "caution": "The crystal's structure or ground state is in some doubt; see the notes after the results.", "values": {"mean_charges_e": {"Sr": 1.27, "Sn": -2.51, "Ge": -2.57}, "charges_of_unlike_sites_e": {"Sr1": 1.23, "Sr2": 1.31}, "mean_basin_volumes_Å3": {"Sr": 24.3, "Sn": 64.2, "Ge": 57.8}}, "structure": {"cell": {"a": 8.745, "c": 5.015}, "sites": [["Sr", "3f", 0.249, 0, 0], ["Sr", "3g", 0.5862, 0, 0.5], ["Sn", "2c", "1/3", "2/3", 0], ["Ge", "1b", 0, 0, 0.5]], "relaxed_in": "r²SCAN", "starting_structure": "a calculated one from the Alexandria database"}, "ground_state": {"method": "r²SCAN", "program": "our DFT code", "energy_above_hull_meV_per_atom": 39, "magnetic_order": "none"}, "notes_on_the_results": {"notes": ["The remaining notes are on the crystal's structure and ground state.", "The ground state's bands, in r²SCAN, touch or overlap only slightly, and that functional can close a real gap."]}, "run_times": {"this_property": ["Our DFT code, r²SCAN single point with Bader charges (9 atoms, 360 k-points): 45 s on 4 vCPUs (AMD EPYC)."]}}